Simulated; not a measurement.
{"material": "amorphous Si₅₉P₂₅Al₁₆ oxide", "family": "silicate glasses and oxynitrides", "design": {"base": "Si", "second": "P", "second_percent": 25, "third": "Al", "third_percent": 16, "fourth": null, "fourth_percent": 0, "nitrogen": 0}, "nominal_atomic_percent": {"Al": 5.25, "O": 67.16, "P": 8.21, "Si": 19.38}, "method": "The learned potential PET-MAD-S 1.6 cooled 6 melts of about 102 atoms (starting temperature 4200 to 4500 K) at 92 to 99 K/ps, with its pressure corrected to DFT's, to 45% of their starting temperature, and then to 300 K in a few ps. r²SCAN+rVV10 then relaxed each glass's atoms and volume at 0 K. Springs kept the hot anions from pairing. So fast a quench leaves more disorder than a real glass has, and the composition may really crystallise or unmix. VASP then calculated the cells in r²SCAN+rVV10 at one k-point, without spin. A cell counts as relaxed if no force is over 0.15 eV/Å. A learned potential proposes how the ions follow a strain or a field, and directions in which it slides are pinned. That can leave one cell's modulus a fifth too high. The moduli are Voigt's averages, an upper bound. Neighbours are counted within 1.32 times the cation's usual distance to its three nearest anions, and their means are over the cations. The mean bond length averages each kind of bond's median. The formation energy is from the elements' crystals and molecules, whose runs had their own cutoff and k-meshes, with no correction. The electrons' responses are plain r²SCAN's. The spectrum is of independent electrons on a finer mesh, with the empty bands raised by HSE06's shift. Tauc's line is fitted where α is 30,000 to 200,000 per cm, and no gap is given where it ends well below the cells' lowest transitions. The index is at 633 nm, from ε∞ in a finite field, with that spectrum's dispersion.", "check_against_measurements": {"summary": "Against measurements on dense films and bulk glasses of oxides and oxynitrides, this method's mean error, and its root-mean-square error in a change, were: density 1% low and 5% (45 cases); Young's modulus 18% low and 21% (29 cases); index 1% high and 3% (34 cases); dielectric constant κ 3% low and 37% (76 cases); Tauc gap 13% low and 23% (31 cases, and 1 with no value). Over amorphous materials of all sorts, they were 1% high and 2% for 50 bond lengths, and 1% high and 13% for 53 coordination numbers. No formation energy or thermal conductivity was compared.", "properties": {"density": {"bar": "met", "least_change_taken_as_resolved": "12%"}, "Young's modulus": {"bar": "missed, with an error in a change of 21% (23% among films), against a bar of 11% and 64% for predicting no change", "least_change_taken_as_resolved": "26%"}, "refractive index": {"bar": "missed, with an error in a change of 4.1% among films, against a bar of 3.5% and 19% for predicting no change", "least_change_taken_as_resolved": "7%"}, "dielectric constant κ": {"bar": "missed, with an error in a change of 37% (45% among films), against a bar of 15% and 90% for predicting no change", "least_change_taken_as_resolved": "57%"}, "Tauc gap": {"bar": "missed, with an error in a change of 23%, against a bar of 9% and 39% for predicting no change", "least_change_taken_as_resolved": "26%"}, "mean bond length": {"bar": "missed, with an error in a change of 2.7% among films, against a bar of 2% and 22% for predicting no change", "least_change_taken_as_resolved": "4%"}, "mean coordination number": {"bar": "missed, with an error in a change of 13% (15% among films), against a bar of 10% and 69% for predicting no change", "least_change_taken_as_resolved": "17%"}}}, "density_g_per_cm3": {"mean": 2.304, "standard_error": 0.018, "cells": 5}, "youngs_modulus_gpa": {"mean": 62.86, "standard_error": 4.648, "cells": 5}, "refractive_index": {"mean": 1.475, "standard_error": 0.006, "cells": 3}, "static_dielectric_constant": {"mean": 3.987, "standard_error": 0.079, "cells": 3}, "tauc_gap_ev": {"mean": 7.449, "standard_error": 0.143, "cells": 3}, "mean_coordination": {"mean": 4.042, "standard_error": 0.008, "cells": 5}, "mean_bond_length_angstrom": {"mean": 1.62, "standard_error": 0.004, "cells": 5}, "formation_energy_ev_per_atom": {"mean": -2.821, "standard_error": 0.01, "cells": 5}, "reuss_lower_bound_on_youngs_modulus_gpa": 55.949, "neighbours": {"Al": {"O": {"number": 4.154, "median_distance_angstrom": 1.754}}, "O": {"Al": {"number": 0.316, "median_distance_angstrom": 1.754}, "P": {"number": 0.491, "median_distance_angstrom": 1.534}, "Si": {"number": 1.167, "median_distance_angstrom": 1.62}}, "P": {"O": {"number": 4.0, "median_distance_angstrom": 1.534}}, "Si": {"O": {"number": 4.03, "median_distance_angstrom": 1.62}}}, "spectrum": {"note": "Near and below the gap it includes the defect states that so fast a quench leaves.", "photon_energy_ev": [6.4, 6.9, 7.4, 7.9, 8.4, 8.9, 9.4, 9.9, 10.4], "epsilon_2": [0.003, 0.011, 0.031, 0.072, 0.134, 0.277, 0.455, 0.725, 1.092]}, "notes_on_the_results": {"remarks": ["Cell 1 gave no relaxation. The relaxation stalled.", "HSE06's highest filled and lowest empty levels at Γ, which may be a defect's, lie 6.04, 6.43, 5.07 eV apart in the cells. It puts the six levels on each side of the gap 1.12 eV further apart, on average, than r²SCAN does.", "Tauc's line is fitted to the cells' mean r²SCAN spectrum of independent electrons, raised by that much, where α is 30,000 to 200,000 cm⁻¹. α first reaches 10,000 cm⁻¹ at 7.65 eV and 100,000 cm⁻¹ at 9.25 eV.", "The cells' own indices are 1.471, 1.486, 1.467, and those cells' mean density is 2.291 g/cm³."]}, "run_times": ["melt and quench on the learned potential PET-MAD-S 1.6 (with VASP's single points, to correct its pressure), 4 runs (100 to 104 atoms): 4,002 to 9,952 s each on 4 vCPUs (AMD EPYC, Intel Xeon).", "r²SCAN+rVV10 relaxation in VASP, 6 runs (98 to 104 atoms): 297 to 533 s each on 16 vCPUs (AMD EPYC, Intel Xeon).", "melt and quench on the learned potential PET-MAD-S 1.6, 2 runs (98 to 104 atoms): 4,109 to 7,243 s each on 4 vCPUs (AMD EPYC, Intel Xeon).", "r²SCAN response to a field in VASP, 3 runs (103 to 104 atoms): 1,157 to 1,673 s each on 16 vCPUs (AMD EPYC).", "r²SCAN response to a field in VASP (again, by damped steps, as the Born charges had missed their sum rule), 2 runs (103 to 104 atoms): 1,020 to 2,982 s each on 16 vCPUs (AMD EPYC).", "r²SCAN+rVV10 force constants in VASP, 3 runs (103 to 104 atoms): 464 to 1,005 s each on 16 vCPUs (AMD EPYC).", "r²SCAN+rVV10 elastic constants in VASP, 5 runs (98 to 104 atoms): 850 to 1,082 s each on 16 vCPUs (AMD EPYC, Intel Xeon).", "HSE06 levels in VASP, 3 runs (103 to 104 atoms): 134 to 196 s each on 16 vCPUs (AMD EPYC, Intel Xeon).", "r²SCAN optical spectrum in VASP, 3 runs (103 to 104 atoms): 366 to 651 s each on 16 vCPUs (AMD EPYC, Intel Xeon)."]}